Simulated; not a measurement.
{"formula": "GaOF", "space_group": "P4_12_12", "property": "lattice thermal conductivity", "of": {"temperature_K": 300}, "method": {"name": "the phonons' Boltzmann equation with three-phonon, four-phonon and isotope scattering, and wave-like tunnelling between branches, on forces from r²SCAN", "program": "The DFT code, phono3py 4.13 and FourPhonon 1.3, with our own scripts for the force constants", "known_error": "In our test of r²SCAN near 300 K on 44 crystals that are bonded in three dimensions, it lay typically 13% above single crystals' measured values and 50% above polycrystals', and one in ten was off by a factor of 2."}, "notes": ["The crystal is taken as perfectly ordered, and any mixing of its elements on one kind of site, as in a solid solution, would usually lower the conductivity, and greatly if their masses differ widely.", "The conductivity is a mean over directions, for the perfect lattice as it is at 0 K, whether or not that survives to this temperature.", "The force constants were fitted to the forces in 118 randomly displaced supercells, with Born charges found by perturbation theory with r²SCAN.", "The strongest bonds set the cubic forces' share, which says little of a loosely held atom.", "The carriers' medians are weighted by the heat that each mode carries, and that of the free path needn't be the product of the other two. These medians follow whichever modes still carry the heat, so more scattering can raise them.", "The carriers' speed along a direction is only its part that way, and the figures that name no direction are of the mean.", "Branches are counted from the lowest at each wavevector.", "The phonons' mesh has 729 wavevectors, and a listed mode's share of the heat is that of all its equivalent wavevectors together. The modes nearest Γ also stand for the longer waves that the mesh misses, so their shares, and those of the lowest frequencies, depend on the mesh.", "Tunnelling between branches is in the conductivity, and is left out of the shares of the heat and of the medians.", "Wavevectors q are in the reciprocal axes of the conventional cell.", "The remaining notes are on the crystal's structure and ground state.", "The gap in r²SCAN is typically 20 to 30% too narrow, by our tests."], "structure": {"cell": {"a": 4.886, "c": 5.604}, "sites": [["Ga", "4a", 0.0648, 0.0648, 0], ["O", "4a", 0.3328, 0.3328, 0], ["F", "4a", 0.6895, 0.6895, 0]], "relaxed_in": "r²SCAN", "starting_structure": "a calculated one, made by putting other elements into a structure from the Materials Project or the Crystallography Open Database and relaxing it with the learned potential PET-OMat"}, "values": {"conductivity_W_per_m_K": 9.9, "conductivity_by_axis_W_per_m_K": {"a": 6.0, "b": 6.0, "c": 18}, "isotopically_pure_conductivity_W_per_m_K": 10, "conductivity_in_100_nm_grains_W_per_m_K": 6.7, "conductivity_by_axis_within_one_100_nm_grain_W_per_m_K": {"a": 4.0, "b": 4.0, "c": 12}, "frequency_below_which_heat_is_carried_in_100_nm_grains_cm-1": {"50%": 102, "90%": 244}, "percent_of_heat_by_the_lowest_three_branches_in_100_nm_grains": 57, "lattice_thermal_diffusivity_mm2_per_s": 3.5, "isochoric_heat_capacity_MJ_per_m3_K": 2.86, "heat_carriers": {"median_free_path_nm": 33, "median_speed_km_per_s": 3.0, "median_lifetime_ps": 9.0, "percent_of_heat_capacity_that_carries_half_the_heat": 1.4}, "heat_carriers_along_the_best_direction": {"median_speed_km_per_s": 3.1, "median_lifetime_ps": 8.4, "percent_of_heat_capacity_that_carries_half_the_heat": 0.83}, "heat_carriers_along_the_worst_direction": {"median_speed_km_per_s": 1.9, "median_lifetime_ps": 11, "percent_of_heat_capacity_that_carries_half_the_heat": 0.61}, "frequency_below_which_heat_is_carried_cm-1": {"50%": 72, "90%": 197}, "percent_of_heat_by_frequency_cm-1": {"0 to 50": 28, "50 to 100": 36, "100 to 150": 18, "150 to 200": 9, "200 to 250": 3, "250 to 300": 3, "over 300": 4}, "percent_of_heat_by_branch": {"1": 19, "2": 22, "3": 28, "4": 10, "5": 2, "6": 2, "7 to 36": 17}, "modes_that_carry_the_most_heat": [{"branch": 3, "at": "q = (1/9, 0, 1/9)", "equivalent_wavevectors": 8, "frequency_cm-1": 67, "speed_km_per_s": 7.2, "lifetime_ps": 22, "percent_of_heat": 6.3}, {"branch": 3, "at": "q = (0, 0, 1/9)", "equivalent_wavevectors": 2, "frequency_cm-1": 54, "speed_km_per_s": 8.0, "lifetime_ps": 54, "percent_of_heat": 4.8}, {"branch": 2, "at": "q = (1/9, 0, 0)", "equivalent_wavevectors": 4, "frequency_cm-1": 25, "speed_km_per_s": 3.3, "lifetime_ps": 110, "percent_of_heat": 3.9}, {"branch": 3, "at": "q = (1/9, 1/9, 1/9)", "equivalent_wavevectors": 8, "frequency_cm-1": 76, "speed_km_per_s": 6.6, "lifetime_ps": 13, "percent_of_heat": 2.8}, {"branch": 3, "at": "q = (1/9, 0, 0)", "equivalent_wavevectors": 4, "frequency_cm-1": 32, "speed_km_per_s": 4.2, "lifetime_ps": 42, "percent_of_heat": 2.6}, {"branch": 1, "at": "q = (0, 0, 1/9)", "equivalent_wavevectors": 2, "frequency_cm-1": 21, "speed_km_per_s": 3.3, "lifetime_ps": 110, "percent_of_heat": 1.8}, {"branch": 3, "at": "q = (2/9, 1/9, 1/9)", "equivalent_wavevectors": 16, "frequency_cm-1": 94, "speed_km_per_s": 5.4, "lifetime_ps": 7.2, "percent_of_heat": 1.8}, {"branch": 2, "at": "q = (0, 0, 1/9)", "equivalent_wavevectors": 2, "frequency_cm-1": 23, "speed_km_per_s": 3.3, "lifetime_ps": 110, "percent_of_heat": 1.7}], "heat_capacity_weighted_anharmonic_linewidth_percent_of_frequency": 1.8, "cubic_forces_at_classical_thermal_displacements_percent_of_harmonic": 15, "four_phonon_percent_of_heat_carrying_phonons_scattering": 7, "tunnelling_percent_of_conductivity": 3}, "ground_state": {"method": "r²SCAN", "program": "dft", "energy_above_hull_meV_per_atom": 14, "magnetic_order": "none"}, "notes_on_the_results": {"notes": ["The conductivity would be 8% higher without four-phonon scattering, and 1% lower in the relaxation-time approximation.", "Our own correction for the longest sound waves, which phono3py's mesh samples poorly, gives 12% of the conductivity.", "The grains' walls are taken to scatter every phonon. The conductivity in grains includes 0.35 W/(m K) of tunnelling, which was calculated again with the walls' scattering added to the modes' widths. The values by axis within one grain include tunnelling.", "Tunnelling isn't calculated again for the mean values without four-phonon scattering and with one isotope of each element, but is held at 0.35 W/(m K).", "By the fitted force constants, the lowest optical mode at Γ is 83 cm⁻¹, moving the atoms mostly perpendicular to c, with 55% of its kinetic energy on F, 23% on O and 22% on Ga; and the lowest mode of the waves that double the cell, at R, is 77 cm⁻¹, moving the atoms mostly perpendicular to c, with 77% of its kinetic energy on Ga and 14% on F. A mode can be low because its atoms are heavy, so these shares needn't show which atom is held most loosely.", "A separate calculation of its harmonic spectrum, by frozen waves, found no imaginary mode at its own wavevectors."]}, "run_times": {"this_property": ["Drawing of randomly displaced supercells: 1 s on 4 vCPUs (AMD EPYC).", "r²SCAN single point, 40 runs: from 5 s (60 atoms, 2×2×2 k-mesh) to 11 s (60 atoms, 12 k-points) on 16 vCPUs (AMD EPYC), summing to 5.3 min.", "r²SCAN single point, 82 runs: from 9 s (48 atoms, 4 k-points) to 26 s (60 atoms, 6 k-points) on 4 vCPUs (AMD EPYC), summing to 21 min.", "r²SCAN DFPT permittivity and Born charges with their ground state (12 atoms, 64 k-points, further k-points of its own for the field's response): 3 s on one H100 GPU.", "phono3py and FourPhonon, phonon Boltzmann transport with three-phonon scattering and randomly sampled four-phonon processes, after a fit of force constants to given forces (12 atoms, 729 three-phonon q-points): 2.7 min on 16 vCPUs (AMD EPYC).", "Together these used 3.6 vCPU-hours and 3 s of an H100."]}}